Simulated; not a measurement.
{"formula": "LiClO4", "space_group": "Pnma", "property": "relaxed structure and ground state", "method": {"name": "r²SCAN+D3", "program": "dft", "in_general": "The crystal is relaxed with density functional theory in a plane-wave PAW code, using r²SCAN+D3, with spin. That is r²SCAN, a meta-GGA functional, with the D3(BJ) correction for dispersion forces. DFT starts from a learned potential's guess (PET-MAD or PET-OMat) where that lies near the starting structure, and from the starting structure too where the guess goes far. A few collinear magnetic orders are tried wherever a moment survives, and the relaxation keeps the starting symmetry unless such an order lowers it. All this is at 0 K, for perfectly ordered crystals, without zero-point energy, spin–orbit coupling or a Hubbard U. D3 adds an attraction between pairs of atoms, whose strength goes by their elements and their numbers of neighbours. It is used with Becke–Johnson damping and without its three-body term. D4 has one, but its pair terms differ too, since they depend on charges and have other fitted numbers. In the binding between layers, chains or molecules, that difference outweighed the triples in about half of 38 crystals that we compared. For some elements the pairs' strength can change abruptly with the number of neighbours, which put steps of up to 75 meV per atom in the energies of their measured crystals as we scaled the cells. Such steps turned up with Cr, Mn, Fe, Co, Ni, Ge, Mo, Tc, Ru, Pd, In, Sn, W, Re, Tl and Pb, though seldom with some of them."}, "values": {"volume_Å3_per_atom": 11.48, "density_g_per_cm3": 2.56, "formation_energy_eV_per_atom": -0.687, "band_gap_eV": 7.08, "least_direct_gap_eV": 7.13, "magnetic_order": "none"}, "structure": {"cell": {"a": 8.618, "b": 6.684, "c": 4.783}, "sites": [["Li", "4a", 0, 0, 0], ["Cl", "4c", 0.1826, 0.25, 0.467], ["O", "4c", 0.132, 0.25, 0.7551], ["O", "4c", 0.3515, 0.25, 0.4531], ["O", "8d", 0.1272, 0.0722, 0.3306]], "relaxed_in": "r²SCAN+D3", "starting_structure": "a measured one from the Crystallography Open Database", "before_relaxation": {"space_group": "Pnma", "cell": {"a": 8.657, "b": 6.913, "c": 4.832}, "sites": [["Li", "4a", 0, 0, 0], ["Cl", "4c", 0.1826, 0.25, 0.4581], ["O", "4c", 0.129, 0.25, 0.7395], ["O", "4c", 0.3499, 0.25, 0.4533], ["O", "8d", 0.1291, 0.0793, 0.3211]]}}, "measured": ["Measured at an unlisted temperature: a = 8.657 Å, b = 6.913 Å and c = 4.832 Å (Wickleder, Zeitschrift für anorganische und allgemeine Chemie 629, 1466, 2003; COD 1536552). The relaxed volume is 4.7% smaller. In the measured cell, the relaxed fractional coordinates put every atom within 0.08 Å of its measured place."], "notes_on_the_results": {"notes": ["Relaxed LiClO₄: space group Pnma, 24 atoms in the primitive cell, 11.48 Å³ per atom, 2.56 g/cm³", "Neighbours: Li has 6 O (2 at 1.98, 2 at 2.12 and 2 at 2.34 Å) [LiO₆ octahedron, uneven bonds, angles 77 to 103°]. Cl has 4 O (2 at 1.44, 1 at 1.45 and 1 at 1.46 Å). O1 has 1 Cl at 1.45 Å and 2 Li at 2.34 Å. O2 has 1 Cl at 1.46 Å and 2 Li at 2.12 Å. O3 has 1 Cl at 1.44 Å and 1 Li at 1.98 Å. The shortest Li–Li distance is 3.34 Å.", "Formation energy: −0.687 eV per atom, from bcc Li (space group Im-3m), Cl₂ molecules and O₂ molecules.", "Magnetism: no moments survive from a start with parallel spins.", "Band gap (r²SCAN+D3): 7.08 eV, indirect, from the zone-boundary point k = (0, 0.5, 0) to Γ. The least direct gap is 7.13 eV, at Γ. Here k is in the reciprocal axes of the conventional cell."]}, "run_times": {"this_calculation": ["The learned potential PET-MAD, first guess at the structure, which DFT may not use (24 atoms): 15 s on 4 vCPUs (AMD EPYC).", "r²SCAN+D3 single point, 2 runs (24 atoms): 27 s (36 k-points, spin-polarised) and 34 s (144 k-points) on 4 vCPUs (Intel Xeon).", "r²SCAN+D3 relaxation (24 atoms, 36 k-points, 8 steps): 13 s on 16 vCPUs (AMD EPYC).", "r²SCAN+D3 single point with band energies (24 atoms, 36 k-points, bands at 69 k-points): 9 s on 16 vCPUs (Intel Xeon).", "r²SCAN+D3 single point with band energies (24 atoms, 36 k-points, bands at 16 k-points): 15 s on 4 vCPUs (Intel Xeon).", "s-dftd3, D3 dispersion energies at several volumes (24 atoms): 2 s on 4 vCPUs (AMD EPYC).", "Together these used 12 vCPU-minutes."]}}